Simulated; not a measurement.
{"formula": "La3AlVS7", "space_group": "P6_3", "property": "surface energy and band edges", "of": {"face": "(1 1 -2 1)", "terminations": ["S, with S at 0.50 Å and La at 1.04 Å beneath it as cut", "S, with S at 0.53 Å and V at 0.78 Å beneath it as cut"]}, "method": {"name": "r²SCAN on a slab", "program": "dft"}, "notes": ["Those differ slightly, which adds to the error of any difference between the runs, and can by itself fail a check.", "The cut isn't flat, but goes round some atoms.", "The cut breaks 9.2 La–S (2.89 to 3.06 Å), 2.1 V–S (2.53 to 2.55 Å), 0.7 Al–S (2.25 Å) and 0.7 V–V (3.07 Å) bonds per nm², besides 3.6 La–S (3.72 Å) contacts, for the two new faces together.", "The slab's two sides differ, so its energy and stress are their means, and any pair of numbers is in the order of the terminations.", "The slab is bare and stoichiometric. A learned potential (PET-OMat) chose its cut.", "The remaining notes are on the crystal's structure and ground state.", "r²SCAN can choose the wrong magnetic order, or give one to a crystal that really has none."], "caution": "Some of these results are doubtful; see the notes after them.", "structure": {"cell": {"a": 10.173, "c": 6.148}, "sites": [["La", "6c", 0.144, 0.3753, 0], ["Al", "2b", "1/3", "2/3", 0.4225], ["V", "2a", 0, 0, 0.3128], ["S", "2b", "1/3", "2/3", 0.7837], ["S", "6c", 0.0894, 0.2274, 0.5653], ["S", "6c", 0.1008, 0.5798, 0.2787]], "relaxed_in": "r²SCAN", "starting_structure": "a calculated one from the Materials Project", "slab": {"atoms": 120, "thickness_A": 19.6, "surface_cell": {"a": 11.89, "b": 11.89, "gamma": 95.7}}}, "values": {"mean_surface_energy_J_per_m2": null, "ionisation_energy_eV": null, "electron_affinity_eV": null}, "ground_state": {"method": "r²SCAN", "program": "dft", "energy_above_hull_meV_per_atom": 0, "magnetic_order": "antiferromagnetic"}, "notes_on_the_results": {"notes": ["As cut, the slab has an electric field inside, from a polar cut or from charge that passes between its sides, and it wasn't relaxed. Another termination of this face needn't have one. Such a field tilts a slab's levels, and makes its energy depend on its thickness. So its figures are unreliable, and none is given as a value.", "The remaining notes are on the crystal's structure and ground state.", "Without a U, the gap in r²SCAN of a compound with moments on an open d shell can be several times too narrow."], "on_the_method": {"known_error": "None applies, since it gives no value."}}, "run_times": {"this_property": ["The learned potential PET-OMat, first guess at the structure, which DFT may not use (24 atoms): 12 s on 4 vCPUs (Intel Xeon).", "The learned potential PET-OMat, screening and relaxations of candidate slabs, 5 runs: from 78 s (at most 96 atoms, 1 face) to 4.8 min (at most 96 atoms, 12 faces) on 16 vCPUs, summing to 11 min.", "r²SCAN relaxation in a fixed cell, 4 runs (spin-polarised, cell with vacuum, 6 steps): from 77 s (48 atoms, 3 k-points) to 2.1 min (72 atoms, 6 k-points) on 16 vCPUs (AMD EPYC), summing to 6.7 min.", "r²SCAN single point, 12 runs (spin-polarised): from 24 s (48 atoms, 2 k-points, cell with vacuum) to 5.2 min (120 atoms, 4 k-points, cell with vacuum) on 16 vCPUs (AMD EPYC), summing to 23 min.", "r²SCAN single point, 2 runs (24 atoms, spin-polarised): 29 s (16 k-points) and 69 s (24 k-points) on 4 vCPUs (AMD EPYC).", "r²SCAN single point (120 atoms, 25 k-points, spin-polarised, cell with vacuum): 32 min on 32 vCPUs (Intel Xeon).", "r²SCAN single point with band energies, 2 runs (72 atoms, 8 k-points, bands at 17 k-points, spin-polarised, cell with vacuum): 4.6 to 5.7 min each on 16 vCPUs (AMD EPYC).", "r²SCAN single point with band energies (24 atoms, 16 k-points, bands at 1 k-point, spin-polarised): 34 s on 4 vCPUs (AMD EPYC).", "HSE06 single point with band energies (24 atoms, 16 k-points, bands at 3 k-points, spin-polarised): 2.1 min on 16 vCPUs (AMD EPYC).", "HSE06 single point, 2 runs (48 atoms, spin-polarised, cell with vacuum): 32 min (2 k-points) and 58 min (4 k-points) on 16 vCPUs (AMD EPYC).", "r²SCAN single point (72 atoms, 4 k-points, spin-polarised, cell with vacuum): 2.9 min on 16 vCPUs (AMD EPYC).", "Together these used 56 vCPU-hours.", "These runs were for 4 cuts of its faces together."]}}